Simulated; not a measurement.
{"formula": "LiSi2N3", "space_group": "Cmc2_1", "property": "effective masses", "method": {"name": "r²SCAN without spin–orbit coupling or phonons, as the bare bands' conductivity masses, averaged over each edge's carriers at 300 K", "program": "The DFT code and BoltzTraP2 26.3.1", "known_error": "In our tests against HSE06 with spin–orbit coupling, r²SCAN's mean masses were 8% off for the electrons of 12 semiconductors and 13% off for the holes of nine, which were mostly too light."}, "notes": ["A carrier's mass is the harmonic mean over directions.", "The distance to the next band is the least at one k-point, among the states within 0.1 eV of the edge.", "Coordinates of k are in the reciprocal axes of the conventional cell.", "The remaining notes are on the crystal's structure and ground state.", "The gap in r²SCAN is typically 20 to 30% too narrow, by our tests."], "structure": {"cell": {"a": 9.206, "b": 5.286, "c": 4.778}, "sites": [["Li", "4a", 0, 0.159, 0], ["Si", "8b", 0.1658, 0.3366, 0.4875], ["N", "4a", 0, 0.2255, 0.5666], ["N", "8b", 0.1981, 0.3606, 0.126]], "relaxed_in": "r²SCAN", "starting_structure": "a calculated one from the Materials Project"}, "values": {"electron_mass_mₑ": 0.78, "electron_masses_by_direction_mₑ": {"along c": 0.42, "along b": 1.1, "along a": 1.7}, "electron_density_of_states_mass_mₑ": 1.0, "effective_density_of_conduction_states_at_300_K_per_cm3": 2.6e+19, "conduction_bottom_at": "Γ", "distance_to_the_next_conduction_band_eV": 0.09, "hole_mass_mₑ": 2.0, "hole_masses_by_direction_mₑ": {"along c": 0.97, "along a": 3.2, "along b": 5.4}, "hole_density_of_states_mass_mₑ": 5.9, "effective_density_of_valence_states_at_300_K_per_cm3": 3.6e+20, "valence_top_at": "near k = (0.11, 0, 0.43)", "distance_to_the_next_valence_band_eV": 0.0}, "ground_state": {"method": "r²SCAN", "program": "dft", "energy_above_hull_meV_per_atom": 0, "magnetic_order": "none"}, "run_times": {"this_property": ["r²SCAN single point with band energies, 3 runs (12 atoms, 96 k-points): from 7 s (bands at 1 k-point) to 10 s (bands at 92 k-points) on 4 vCPUs (AMD EPYC), summing to 25 s.", "r²SCAN single point with band energies, 4 runs (12 atoms, 96 k-points): from 9 s (bands at 320 k-points) to 14 s (bands at 298 k-points) on 16 vCPUs, summing to 48 s.", "BoltzTraP2, band interpolation and Boltzmann transport (12 atoms, 5 bands, 611 irreducible k-points): 53 s on 4 vCPUs (AMD EPYC).", "Together these used 18 vCPU-minutes."]}}